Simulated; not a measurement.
{"formula": "Sr5Pu3O12", "space_group": "Amm2", "property": "orbital make-up of the electronic states", "method": {"name": "r²SCAN+U (U = 1 eV on Pu), with Löwdin's projections of the states", "program": "dft", "known_error": "We haven't tested it with a U on an f shell, and without a U another choice of orbitals often changes a share by 10 to 60% of itself, and typically moves a centre by 0.1 eV, or by 0.3 for an early metal's d and 0.7 for a metal's p."}, "notes": ["The DFT code projects the states on free atoms' orbitals, made orthogonal by Löwdin's method, and our own script averages over energy, so counts and shares are approximate.", "A shell's centre is the mean energy of the middle 80% of its filled states, over all its element's atoms, and its marks are the means around their 10% and 90% points. Its count includes its share of the bonds, so a formally empty shell has one too.", "What a shell has below the lowest energy that is counted, as in the 2s bands of N, O and F, is left out, so its count can be short.", "Energies are from the valence-band top, and states are counted down to −12 eV. A shell may have gaps between its marks, so its centre is a mean and needn't be a level. Weight in a distant band can pull a mark far out, and the centre too.", "The U lowers the filled states of the shell that it acts on and raises the empty ones, so these figures depend on its size.", "In reality the 5f states of Pu are much changed by spin–orbit coupling and by correlation, which are left out, so their figures are only a rough guide.", "The shares of the highest filled and the lowest empty state are means over any states that are degenerate with them. Those within 0.3 eV can differ, since a flatter band nearby can outweigh that state.", "The rest of the states lies in shells that aren't named, such as most elements' outer s, or in no orbital, as between the atoms. Most metals' empty p shells aren't projected on, so their neighbours' counts and shares take in part of that weight.", "The empty d shell of Sr is projected on for the shares, and not for the counts.", "The d shells of Sr and Pu are wide enough to take in part of the neighbours' states, so their weight in the filled states can be too high.", "The remaining notes are on the crystal's structure and ground state.", "With spin–orbit coupling a gap in r²SCAN+U is usually too narrow, so it needn't be nearer the real one than the gap without.", "r²SCAN+U can choose the wrong magnetic order, or give one to a crystal that really has none.", "With a U, an order of the f orbitals can distort a crystal far more than it really does."], "caution": "The crystal's structure or ground state is in some doubt; see the notes after the results.", "values": {"filled_shells": {"Pu 6d": {"electrons_per_atom": 1.5, "centre_eV": -4.35, "lower_mark_eV": -5.3, "upper_mark_eV": -3.0}, "Pu 5f": {"electrons_per_atom": 4.7, "centre_eV": -2.47, "lower_mark_eV": -4.3, "upper_mark_eV": -0.7}, "O 2p": {"electrons_per_atom": 4.9, "centre_eV": -3.49, "lower_mark_eV": -4.9, "upper_mark_eV": -2.2}}, "shares_within_0.3_eV_of_the_valence_band_top_percent": {"Pu 5f": 68, "O 2p": 28, "Sr 4d": 1, "Pu 6d": 1, "the rest": 3}, "shares_within_0.3_eV_of_the_conduction_band_bottom_percent": {"Pu 5f": 84, "O 2p": 11, "Sr 4d": 1, "Pu 6d": 1, "the rest": 2}, "shares_of_the_highest_filled_state_percent": {"Pu 5f": 67, "O 2p": 30, "Sr 4d": 1, "the rest": 2}, "shares_of_the_lowest_empty_state_percent": {"Pu 5f": 86, "O 2p": 8, "Sr 4d": 3, "the rest": 3}, "other_spins_edge_below_the_valence_band_top_eV": 1.74, "other_spins_edge_above_the_conduction_band_bottom_eV": 0.75, "top_and_bottom_have_opposite_spins": false}, "structure": {"cell": {"a": 3.58, "b": 17.585, "c": 10.051}, "sites": [["Sr", "2a", 0, 0, 0], ["Sr", "4d", 0, 0.1396, 0.4251], ["Sr", "4d", 0, 0.1655, 0.7753], ["Pu", "2b", 0.5, 0, 0.6247], ["Pu", "4e", 0.5, 0.1712, 0.1072], ["O", "2a", 0, 0, 0.4854], ["O", "2a", 0, 0, 0.7611], ["O", "4d", 0, 0.1047, 0.1765], ["O", "4d", 0, 0.2327, 0.0336], ["O", "4e", 0.5, 0.1048, 0.9418], ["O", "4e", 0.5, 0.1247, 0.6058], ["O", "4e", 0.5, 0.2228, 0.2869]], "relaxed_in": "r²SCAN+U (U = 1 eV on Pu)", "starting_structure": "a guess, made by putting other elements into another crystal's structure, and relaxing or resizing it with learned potentials"}, "ground_state": {"method": "r²SCAN+U", "program": "dft", "energy_above_hull_meV_per_atom": 3, "magnetic_order": "ferromagnetic", "kind_of_order_is_decided_in_this_method": false}, "notes_on_the_results": {"notes": ["The remaining notes are on the crystal's structure and ground state.", "The crystal's relaxation began in space group P-62m with 20 atoms in the primitive cell, and didn't keep that symmetry.", "The ground state's moments on plutonium are the spins alone, without the orbital moments that spin–orbit coupling brings. The real moments on plutonium, and their order, may be quite different, or they may vanish.", "The magnetic order is undecided, since the states that were compared may fill their orbitals differently.", "The electrons with a U may settle in several states, and this is the lowest that a search found in this cell."]}, "run_times": {"this_property": ["r²SCAN+U single point with density of states, 2 runs (20 atoms, 128 k-points, 784-point k-mesh for the density of states, spin-polarised): 2.3 to 2.5 min each on 16 vCPUs (AMD EPYC).", "Of these, the runs added for the analysis of the shells (methods run: r²SCAN+U) used 41 vCPU-minutes.", "Of these, the runs added for the analysis of the band edges (methods run: r²SCAN+U) used 37 vCPU-minutes.", "A calculation may also rest on runs that weren't added for it."]}}